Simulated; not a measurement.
{"title": "N (adatom) + Sb (top layer) → N (top layer) + Sb (adatom), on GaSb(110), with its path", "sort": "an adatom's exchange into the top layer", "process": "epitaxy on GaSb from the vapour, or its doping, pretreatment or contamination", "equation": "N (adatom) + Sb (top layer) → N (top layer) + Sb (adatom)", "surface": "GaSb(110): unreconstructed, and the face of cleavage rather than the usual one of growth. It is clean. Before the step it holds one adatom, in the lowest place that was found outside the top layer. The displaced atom ends wherever the lowest path that was found leaves it, which needn't be its own lowest place.", "series": [{"series": "an adatom's exchange into the top layer, as the dopant changes (its sublattice: anion sites; crystal: GaSb; face: (110); cover: none)", "what_changes": "the dopant", "here": "N"}, {"series": "an adatom's exchange into the top layer, as the crystal changes (dopant: N; its sublattice: anion sites; face: (110); cover: none)", "what_changes": "the crystal", "here": "GaSb"}], "method": {"slab": "The slab has 5 atomic layers, and was built at the bulk's r²SCAN+rVV10 lattice constants. Its lowest layer is held, as is the underside's ending of H. The top's reconstruction and cover were chosen, and weren't tested against others. For this record DFT relaxed all but the 24 held atoms of the slab's 73 (Ga₃₀Sb₃₀NH₁₂), in a periodic cell of 12.95 by 12.21 Å at 90° (1.58 nm²) that is 25 Å high.", "dft": "Plane-wave PAW DFT in our DFT code, with a cutoff of 510 eV (around which the plane waves fade out), a 2×2 mesh of k-points shifted from Γ by 0.5 and 0.5 of a step, Gaussian smearing of 0.02 eV and a dipole correction. Structures were converged on r²SCAN+rVV10's own forces, to 0.03 eV/Å unless a doubt says otherwise, by our optimiser, in which a learned potential only chooses the next point. Each energy is then a single point with a search for lower electronic states, magnetic ones included. The values in HSE06-D3(BJ), rev-vdW-DF2 and RPBE are such single points on r²SCAN+rVV10's structures, and not those methods' own minima or saddles. RPBE has no dispersion term, so can put a state that dispersion binds, as it does a large adsorbed molecule, far too high.", "search": "Paths were searched with the potential PET-MAD (PET-MAD-S 1.6, learned from r²SCAN without spin), with D3(BJ) added. It relaxed 30 chains of images to 3 given ends, and found 30 paths, repeats included. DFT's path ran on past the finished exchange, to an end that was little or no lower, and that tail is left out. 7 of the lowest paths were then tried in DFT. The record gives one that runs downhill from the gas if there is one, and otherwise the lowest, preferring those without side reactions. Each saddle has a negative curvature in DFT, and was followed down on both sides. A lower path, or another reaction altogether, may exist.", "zero_point_terms": "They are harmonic, from the vibrations of 5 atoms at and around the reacting bonds, with all the others held. Each is for r²SCAN+rVV10's own states, and needn't suit a method whose value is between others. ", "warnings": "The optimiser's points go through the program's interface for dynamics, which can warn of a trajectory's energy whenever the search jumps to an unrelated structure. A real change of electronic state at a given structure shows against its single point, and is then listed as a doubt."}, "known_errors": ["This sort of step hasn't been checked against measurements. Where 17 of our saddles' energies from the gas were set against experiments, mostly for small molecules on silicon and metals, r²SCAN+rVV10 was off by 0.38 eV on average (70% of their mean size), and too low in 16. On the same structures the error was 0.30 eV (55%) in rev-vdW-DF2, 0.28 eV (51%) in RPBE.", "In 94 random steps of this kind, a second search with two to four times the tries found a path more than 0.1 eV lower, or one with no barrier, in 6, where barriers averaged 1.0 eV. Six slower ones hadn't ended, and neither search can find a mechanism that wasn't among its routes.", "On our structures, mostly of non-metals, VASP's single points repeated 133 of r²SCAN+rVV10's barriers to 0.008 eV on average (1% of their mean size), and 159 reaction energies to 0.012 eV (1%). A finer k-mesh moved such values by under 0.01 eV on average (under 1%), and by 0.17 eV at most.", "Energies are electronic ones, extrapolated to no smearing, with no zero-point, thermal or entropy terms and no spin–orbit coupling. They hold for this slab and coverage, and the slab's size wasn't varied for this case."], "doubts": ["Some of these results are doubtful; see the notes after them."], "reacting_bonds": {"site_and_mechanism": "the N adatom takes a top Sb atom's place, and pushes it out onto the surface"}, "outcome": "Two saddles were found on the path.", "values": [{"quantity": "barrier"}, {"quantity": "reverse barrier"}, {"quantity": "reaction energy"}, {"quantity": "reaction energy to the lowest product found"}], "notes": ["HSE06-D3(BJ)'s values are less sure, since the program warned of saddle 1 (dispersion reference change)."], "states": {"about": "All of these are r²SCAN+rVV10's, unless a key names another method. An atom's number is its place in the cell, and a bonded neighbour is any atom within about 1.3 times the sum of the covalent radii, which at a saddle can be a mere contact. Energies count from the surface before the step, with any arriving gas far away. An imaginary wavenumber is from DFT's curvature along a direction that the optimiser's model gave, so its size is a lower limit. Atoms' moments are Hirshfeld's. A slab's gap and edges are those of the whole thin slab at its k-points, surface states and underside included, so they aren't the material's own. Those points omit Γ, so they can overstate even the slab's gap, and serve only to compare states. The dipole is the whole cell's, and is positive where its positive end is on top.", "in_order": [{"state": "the surface before the step", "is": "a minimum", "energy_eV": 0.0, "bonded_neighbours_Å": {"N73": "Ga7 1.89, Ga8 1.89, Sb4 2.10", "Sb4": "N73 2.10, Ga16 2.63, Ga8 3.12, Ga7 3.14"}, "bader_charges_e": {"N73": -1.5, "Sb4": 0.41}, "moments_muB": {"cell": 1.0, "Sb4": 0.6}, "gap_eV": {"r²SCAN+rVV10": 0.65, "HSE06-D3(BJ)": 0.98}, "band_edges_from_the_vacuum_eV": {"r²SCAN+rVV10": {"highest_filled": -4.96, "lowest_empty": -4.31}, "HSE06-D3(BJ)": {"highest_filled": -5.11, "lowest_empty": -4.13}}, "dipole_e_Å": 0.04}, {"state": "the path's start", "is": "a minimum", "energy_eV": 0.0}, {"state": "saddle 1", "is": "a saddle", "energy_eV": 0.07, "imaginary_wavenumber_per_cm": 40, "bonded_neighbours_Å": {"N73": "Ga7 1.87, Ga8 1.88, Sb4 2.11", "Sb4": "N73 2.11, Ga16 2.64, Ga8 2.96, Sb5 3.18"}, "bader_charges_e": {"N73": -1.5, "Sb4": 0.45}, "moments_muB": {"cell": 1.0, "Sb4": 0.29, "Ga9": 0.2, "Sb6": 0.18}, "gap_eV": {"r²SCAN+rVV10": 0.42, "HSE06-D3(BJ)": 0.61}, "dipole_e_Å": 0.05, "other_bonds_since_the_reactants": "Sb4–Sb5 formed"}, {"state": "intermediate 1", "is": "a minimum", "energy_eV": 0.03, "other_bonds_since_the_reactants": "Sb4–Sb5 formed, and Sb5–Ga9 parted"}, {"state": "saddle 2", "is": "a saddle", "energy_eV": 0.55, "imaginary_wavenumber_per_cm": 123, "bonded_neighbours_Å": {"N73": "Ga7 1.90, Ga8 1.92, Sb4 2.13", "Sb4": "N73 2.13, Ga16 2.86, Ga8 3.09, Sb5 2.88"}, "bader_charges_e": {"N73": -1.51, "Sb4": 0.45}, "moments_muB": {"cell": 1.0, "Sb4": 0.46, "Sb14": 0.14}, "gap_eV": {"r²SCAN+rVV10": 0.53, "HSE06-D3(BJ)": 0.78}, "dipole_e_Å": 0.11, "other_bonds_since_the_reactants": "Sb4–Sb5 and Ga9–Ga17 formed, and Sb5–Ga9 parted"}, {"state": "the path's end", "is": "a minimum", "energy_eV": 0.29, "bonded_neighbours_Å": {"N73": "Ga7 1.97, Ga8 1.98, Ga16 2.05, Sb4 2.19", "Sb4": "N73 2.19, Sb5 2.84, Ga8 3.07, Ga16 3.20"}, "bader_charges_e": {"N73": -1.54, "Sb4": 0.39}, "moments_muB": {"cell": 1.0, "Sb4": 0.57}, "gap_eV": {"r²SCAN+rVV10": 0.51, "HSE06-D3(BJ)": 0.73}, "dipole_e_Å": 0.13, "other_bonds_since_the_reactants": "Sb4–Sb5, Ga9–Ga17 and Ga16–N73 formed, and Sb4–Ga16 and Sb5–Ga9 parted"}]}, "structures": {"about": "Positions in Å of the reacting groups and the atoms that hold them, with the vacuum along +z. The slab is periodic in its plane, so two bonded atoms may be printed a cell apart. The minima and saddles are r²SCAN+rVV10's.", "the path's start": "Sb4 2.12 3.42 16.46; Sb5 6.19 4.35 16.29; Ga7 0.39 5.86 15.63; Ga8 3.93 5.85 15.63; Ga16 2.15 2.80 13.91; N73 2.16 5.49 16.17", "saddle 1": "Sb4 2.63 3.46 16.44; Sb5 5.72 4.24 16.29; Ga7 0.38 5.79 15.64; Ga8 3.85 6.01 15.55; Ga16 2.24 2.79 13.92; N73 2.15 5.50 16.17", "saddle 2": "Sb4 2.59 3.07 16.56; Sb5 5.28 4.07 16.63; Ga7 0.23 5.45 15.38; Ga8 3.69 5.68 15.35; Ga16 2.26 2.81 13.73; N73 2.00 4.78 15.44", "the path's end": "Sb4 2.64 3.20 16.93; Sb5 5.31 4.13 16.72; Ga7 0.26 5.29 15.31; Ga8 3.73 5.54 15.26; Ga16 2.21 3.07 13.76; N73 2.05 4.47 15.25"}, "notes_on_the_results": {"doubts": ["By saddle 2, Ga9–Ga17 formed too. The equation doesn't show that, and the energies include it."]}, "run_times": ["relaxations with the learned potential PET-MAD and D3(BJ), 6 runs (73 atoms): 65 to 181 s each on 8 vCPUs (AMD EPYC).", "r²SCAN+rVV10 relaxation in our DFT code, with the learned potential PET-MAD choosing the steps, 6 runs (73 atoms): 181 to 815 s each on 16 vCPUs (AMD EPYC, Intel Xeon).", "r²SCAN+rVV10 single point in our DFT code, with a search for lower electronic states, 42 runs (73 atoms): 170 to 1,416 s each on 16 vCPUs (AMD EPYC, Intel Xeon).", "search for the step's paths with the learned potential PET-MAD and D3(BJ), 2 runs (73 atoms): 3,282 to 5,498 s each on 16 vCPUs (AMD EPYC).", "r²SCAN+rVV10 search for saddles and their ends in our DFT code, with the learned potential PET-MAD choosing the steps, 3 runs (73 atoms): 19,775 to 42,745 s each on 16 vCPUs (AMD EPYC, Intel Xeon).", "rev-vdW-DF2 single point in our DFT code, with a search for lower electronic states, 2 runs (73 atoms): 102 to 180 s each on 16 vCPUs (AMD EPYC).", "RPBE single point in our DFT code, with a search for lower electronic states, 2 runs (73 atoms): 142 to 198 s each on 16 vCPUs (Intel Xeon).", "HSE06-D3(BJ) single point in our DFT code, with a search for lower electronic states, 2 runs (73 atoms): 23 s each on one H100.", "rev-vdW-DF2 single points on 3 structures in our DFT code, with a search for lower electronic states (73 atoms): 827 s on 16 vCPUs (Intel Xeon).", "RPBE single points on 3 structures in our DFT code, with a search for lower electronic states (73 atoms): 1,287 s on 16 vCPUs (Intel Xeon).", "HSE06-D3(BJ) single points on 3 structures in our DFT code, with a search for lower electronic states (73 atoms): 68 s on one H100.", "r²SCAN+rVV10 force constants by finite differences in our DFT code, 17 runs (73 atoms): 1,378 to 4,723 s each on 16 vCPUs (AMD EPYC, Intel Xeon, Intel Xeon 6975P-C).", "rev-vdW-DF2 single points on 12 structures in our DFT code, with a search for lower electronic states (73 atoms): 2,824 s on 16 vCPUs (Intel Xeon).", "RPBE single points on 12 structures in our DFT code, with a search for lower electronic states (73 atoms): 1,453 s on 16 vCPUs (AMD EPYC).", "HSE06-D3(BJ) single points on 12 structures in our DFT code, with a search for lower electronic states (73 atoms): 346 s on one H100."]}